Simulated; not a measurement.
{"formula": "FeRhIr2", "space_group": "I-4m2", "property": "relaxed structure and formation energy", "method": {"name": "r²SCAN", "program": "dft", "known_error": "On magnetic metals in our tests, it missed measured formation enthalpies by 0.08 eV per atom and volumes by 2% on average. Its competing phases and elements may have used any of our builds. Put on one zero, their energies agreed within 0.13 meV per atom in nine of ten, but about one magnetic run in fifty ended in another state."}, "notes": ["A learned potential took the relaxation's first steps, and DFT finished it. No distortion of lower symmetry was looked for, except any that an order of spins or orbitals brings, so the crystal may be unstable against one.", "The values with spin–orbit coupling rest on a further run, with no atom moved and the spins started along c. All the others leave it out.", "The hull is built from a list of measured and predicted phases of these elements, in the same method. Most of those were relaxed by a learned potential and then loosely by DFT, which in a few left the potential's cell as it was.", "In our tests the cohesive energies of 22 transition metals missed by 0.4 eV per atom on average, and a compound carries its elements' errors in proportion.", "The states at the Fermi level are averaged over about 0.1 eV.", "A label such as Ir1 counts that element's sites, in the structure's order.", "The formation energy is relative to ferromagnetic bcc Fe, fcc Rh and fcc Ir.", "Our list of phases has no other structure of this formula, so none was compared.", "r²SCAN puts the magnetic metals Cr, Fe and Co too low in energy beside many of their compounds, so one that has been made can seem unstable, most of all where that element is among its competing phases. In our tests, the formation energies of CoSb, Co₂P, Zr₂Co, HfCo₂, FeGe, FeSi and Cr₃Si lay about 0.1 to 0.2 eV per atom above measured ones, but those of Pt's alloys with Cr or Fe (CrPt₃, FePt, FePt₃ and Fe₃Pt) lay about as far below.", "r²SCAN can give a metal moments that are too large, or that the real one lacks, and can choose the wrong order."], "caution": "Some of these results are doubtful; see the notes after them.", "structure": {"cell": {"a": 3.797, "c": 7.572}, "sites": [["Fe", "2a", 0, 0, 0], ["Rh", "2c", 0, 0.5, 0.25], ["Ir", "2b", 0, 0, 0.5], ["Ir", "2d", 0, 0.5, 0.75]], "relaxed_in": "r²SCAN", "before_relaxation": {"source": "a calculated one from the Alexandria database", "space_group": "I-4m2", "cell": {"a": 3.82, "c": 7.613}, "sites": [["Fe", "2a", 0, 0, 0], ["Rh", "2c", 0, 0.5, 0.25], ["Ir", "2b", 0, 0, 0.5], ["Ir", "2d", 0, 0.5, 0.75]]}}, "values": {"formation_energy_eV_per_atom": -0.114, "energy_above_hull_meV_per_atom": 13, "cohesive_energy_eV_per_atom": 6.2, "band_gap_eV": 0.0, "states_at_fermi_level_per_eV_per_atom": 0.56, "unenhanced_sommerfeld_coefficient_mJ_per_K2_per_mol_of_atoms": 1.33, "density_g_per_cm3": 16.53, "volume_Å3_per_atom": 13.64, "magnetic_order": "antiferromagnetic", "kind_of_order_is_decided_in_this_method": true, "net_moment_μB_per_formula_unit": 0.0, "formation_energy_with_spin_orbit_eV_per_atom": -0.12, "band_gap_with_spin_orbit_eV": 0.0, "states_at_fermi_level_with_spin_orbit_per_eV_per_atom": 0.58, "dimensions_of_bonding": 3, "is_polar": false, "nearest_neighbours_Å": {"Fe–Ir": 2.68, "Fe–Rh": 2.68, "Rh–Ir": 2.68}, "neighbours": {"Fe": "4 Rh at 2.68 Å and 8 Ir at 2.68 Å [cuboctahedron]", "Rh": "4 Fe at 2.68 Å and 8 Ir at 2.68 Å [cuboctahedron]", "Ir1": "4 Rh at 2.68 Å, 4 Ir at 2.68 Å and 4 Fe at 2.68 Å [cuboctahedron]", "Ir2": "4 Fe at 2.68 Å, 4 Ir at 2.68 Å and 4 Rh at 2.68 Å [cuboctahedron]"}, "shortest_distances_of_other_pairs_Å": {"Fe–Fe": 3.8, "Rh–Rh": 3.8}, "lowest_mixture_of_other_formulas": [{"formula": "FeIr7", "space_group": "Fm-3m", "share_of_atoms": 0.444, "formation_energy_eV_per_atom": -0.071, "structure_is_from": "Alexandria"}, {"formula": "FeRh", "space_group": "Pm-3m", "share_of_atoms": 0.389, "formation_energy_eV_per_atom": -0.235, "structure_is_from": "the Materials Project"}, {"formula": "RhIr2", "space_group": "Immm", "share_of_atoms": 0.167, "formation_energy_eV_per_atom": -0.027, "structure_is_from": "Alexandria"}], "energy_above_that_mixture_meV_per_atom": 13}, "notes_on_the_results": {"notes": ["A non-collinear magnetic order, of which none was calculated, is likely to be lower.", "In its magnetic order, a distortion shifts atoms by up to 0.01 Å, which is averaged out in the structure that is given."]}, "run_times": {"relaxation_and_ground_state": ["The learned potential PET-OMat, first guess at the structure, which DFT may not use (4 atoms): 12 s on 4 vCPUs (AMD EPYC).", "r²SCAN single point, 10 runs: from 6 s (4 atoms, 200 k-points, spin-polarised) to 44 s (16 atoms, 200 k-points, spin-polarised, light settings) on 4 vCPUs (AMD EPYC), summing to 2.7 min.", "r²SCAN single point, 6 runs (spin-polarised): from 16 s (8 atoms, 882 k-points) to 44 s (16 atoms, 432 k-points) on 16 vCPUs (AMD EPYC), summing to 2.6 min.", "r²SCAN relaxation (4 atoms, 800 k-points, spin-polarised, 5 steps): 18 s on 4 vCPUs (AMD EPYC).", "r²SCAN relaxation, 5 runs (spin-polarised): from 17 s (8 atoms, 400 k-points, 5 steps) to 32 s (16 atoms, 200 k-points, 5 steps) on 16 vCPUs (AMD EPYC), summing to 1.9 min.", "r²SCAN single point with band energies (16 atoms, 432 k-points, bands at 315 k-points, spin-polarised): 1.8 min on 16 vCPUs (AMD EPYC).", "r²SCAN single point with density of states (16 atoms, 96 k-points, 768-point k-mesh for the density of states, spin-polarised): 51 s on 16 vCPUs (AMD EPYC).", "r²SCAN+SOC single point with density of states (16 atoms, 96 k-points, 768-point k-mesh for the density of states): 1.7 min on 16 vCPUs (AMD EPYC).", "Together these used 2.6 vCPU-hours."]}}